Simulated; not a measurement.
{"formula": "Al2GeO4F2", "space_group": "Pnma", "property": "point defect", "of": {"defect": "O on F's site"}, "method": {"name": "HSE06 supercell at one k-point, with the atoms held where r²SCAN left them after a search in PBEsol, and corrected for its size", "program": "VASP 6.6.1, with our DFT code for the band gap and the permittivities, and pydefect 0.10.1 for the correction"}, "notes": ["Charges from +1 to −1 were calculated, in a supercell of 72 atoms whose images lie 9.5 Å apart. There, at one mean-value k-point, away from Γ, VASP relaxed ten defect structures with PBEsol, and then, with r²SCAN, the best at each charge that the defect held. A relaxation stops, often at its first step in the second functional, once it is predicted to gain under 4 meV more in the first or 8 meV in the second, and that gain is counted. One that runs out of steps may have up to 50 meV left. The size correction (after Kumagai and Oba) uses a static permittivity of 6.6 to 7.0 by axis.", "Each charge's spin was chosen at a k-point that splits degenerate levels, and in PBEsol unless another came close there, so a higher one may be the true one. Only the nearest neighbours are listed, so longer bonds may be left out.", "The remaining notes are on the crystal's structure and ground state.", "The gap in r²SCAN is typically 20 to 30% too narrow, by our tests."], "caution": "Some of these results are doubtful; see the notes after them.", "values": {"host_band_gap_eV": 6.47, "stable_charges": [1, 0, -1], "transition_levels": [{"charges": "+1/0", "above_valence_band_eV": 0.04, "below_conduction_band_eV": 6.43}, {"charges": "0/-1", "above_valence_band_eV": 2.81, "below_conduction_band_eV": 3.66}]}, "structure": {"cell": {"a": 8.988, "b": 8.529, "c": 4.758}, "sites": [["Al", "8d", 0.131, 0.082, 0.093], ["Ge", "4c", 0.4399, 0.25, 0.9003], ["O", "4c", 0.0345, 0.25, 0.2786], ["O", "4c", 0.2462, 0.25, 0.9563], ["O", "8d", 0.0088, 0.5838, 0.2063], ["F", "8d", 0.249, 0.5534, 0.8959]], "relaxed_in": "r²SCAN", "starting_structure": "a measured one from the Crystallography Open Database"}, "ground_state": {"method": "r²SCAN", "program": "our DFT code", "energy_above_hull_meV_per_atom": 0, "magnetic_order": "none"}, "notes_on_the_results": {"notes": ["VASP then ran HSE06 on three of the defect's structures and on the perfect cell, with the atoms held. Those are the states that were stable in r²SCAN or might become so, and the hybrid hasn't tested any other charge. The valence-band top is the perfect cell's highest level, moved by r²SCAN's step from its k-point to the true top, and the gap of 6.5 eV is HSE06's by our DFT code.", "As the Fermi level rises through the gap, the defect's charge goes from +1 to 0, then −1. (+1/0) lies 0.04 eV above the valence-band top and 6.43 eV below the conduction-band bottom. (0/−1) lies 2.81 eV above the valence-band top and 3.66 eV below the conduction-band bottom.", "Counting from the valence-band top, the study from r²SCAN's energies, in the same gap, has (0/−1) at 2.83 eV.", "At a charge of −1, it has 2 Al at 1.71 Å, where F had 2 Al at 1.82 Å. At a charge of 0, with one unpaired electron and 88% of the atoms' spin on one O, it has 2 Al at 1.85 Å, where F had 2 Al at 1.82 Å. At a charge of +1, with two unpaired electrons and 57% of the atoms' spin on one O, it has 2 Al at 1.86 to 1.89 Å, where F had 2 Al at 1.82 Å.", "At a charge of +1, HSE06 leaves a force of 1.1 eV/Å, net of any in the perfect cell, on an atom, so that state might gain up to some tenths of an eV by relaxing.", "The level (+1/0) lies so near the valence-band top that the charge +1 may not be stable. In the study in r²SCAN, the last hole at a charge of +1 is bound hardly more deeply, if at all, than one that traps itself in the perfect crystal, which gains 0.92 eV with its self-interaction avoided. So it may belong or pass to the host, and that charge may not be stable. HSE06 often makes so wide a gap too narrow, by a few tenths of an eV or, in the widest, by over 2 eV, so levels may lie further from one edge or both than is given, and one just inside the true gap may be missed."], "on_the_method": {"known_error": "This sort of defect wasn't checked systematically, but donors' levels deeper than 0.1 eV were 0.3 eV from measured ones on average, and anion vacancies' 0.5 eV."}}, "run_times": {"this_property": ["Our DFT code, r²SCAN single point (36 atoms, 24 k-points): 13 s on 4 vCPUs (AMD EPYC).", "Our DFT code, HSE06 single point (36 atoms, 16 k-points): 64 s on 16 vCPUs (AMD EPYC).", "Our DFT code, r²SCAN single point with band energies (36 atoms, 54 k-points, bands at 4 k-points): 11 s on 16 vCPUs (AMD EPYC).", "Our DFT code, r²SCAN DFPT Γ-point phonons, permittivity and Born charges with their ground state (36 atoms, 24 k-points, further k-points of its own for the field's response): 81 s on 16 vCPUs (AMD EPYC).", "pydefect, finite-size charge corrections, 12 runs: 2 s each on 4 vCPUs (AMD EPYC), summing to 24 s.", "Its runs, timed or not, include those on the perfect crystal, and the semilocal search for the defect's structures."]}}